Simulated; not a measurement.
{"formula": "MnNpCl5", "space_group": "C2/c", "property": "effective masses", "method": {"name": "r²SCAN+U+rVV10 without spin–orbit coupling or phonons, as the bare bands' conductivity masses, averaged over each edge's carriers at 300 K", "program": "The DFT code and BoltzTraP2 26.3.1"}, "notes": ["A carrier's mass is the harmonic mean over directions.", "The distance to the next band is the least at one k-point, among the states within 0.1 eV of the edge.", "A density-of-states mass is that of one band with both spins which would hold as many carriers.", "The moments are held in their order, which a real crystal may have lost at 300 K. Another order, even of nearly the same energy, can halve or double a heavy mass.", "Values are capped at 50 mₑ. A heavier mass is only rough, and the interpolation's noise can make it far too light.", "These masses can depend strongly on the U, and with the same U two codes differed by a quarter in one of our tests. Real carriers in such a crystal may hop as small polarons, which are left out.", "In reality an actinide's 5f bands are much changed by spin–orbit coupling and by correlation, which are left out, so the figures for any edge that is made of them are only a rough guide.", "Coordinates of k are in the reciprocal axes of the conventional cell.", "The remaining notes are on the crystal's structure and ground state.", "A partly filled 5f shell has several states in r²SCAN, and a calculation can end in one that is up to 0.1 eV per atom above the lowest, with another gap and another ranking of the magnetic orders.", "The ground state's moments on neptunium are the spins alone, without the orbital moments that spin–orbit coupling brings. The real moments on neptunium, and their order, may be quite different, or they may vanish.", "r²SCAN puts the filled 5f levels of neptunium too high and the empty ones too low, so the real gap may be much wider than r²SCAN's, as it was by 1.5 to 2 eV in our tests of three dioxides.", "With spin–orbit coupling a gap in r²SCAN+U+rVV10 is usually too narrow, so it needn't be nearer the real one than the gap without.", "r²SCAN+U+rVV10 can choose the wrong magnetic order, or give one to a crystal that really has none."], "caution": "Some of these results are doubtful; see the notes after them.", "structure": {"cell": {"a": 10.729, "b": 8.942, "c": 10.349, "beta": 119.13}, "sites": [["Mn", "4e", 0, 0.17, 0.25], ["Np", "4c", 0.25, 0.25, 0], ["Cl", "4e", 0, 0.6853, 0.25], ["Cl", "8f", 0.118, 0.3289, 0.1598], ["Cl", "8f", 0.1604, 0.0421, 0.47]], "relaxed_in": "r²SCAN+U+rVV10 (U = 1.7 eV on Mn)", "starting_structure": "a calculated one from the Alexandria database"}, "values": {"electron_mass_mₑ": "over 50", "electron_masses_by_direction_mₑ": {"at 3° from [101]": 36, "along b": "over 50", "along [10−1]": "over 50"}, "electron_density_of_states_mass_mₑ": 19, "effective_density_of_conduction_states_at_300_K_per_cm3": 2.1e+21, "conduction_bottom_at": "zone-boundary point k = (1, 0, 0)", "distance_to_the_next_conduction_band_of_its_spin_eV": 0.0, "distance_to_the_conduction_bottom_of_the_other_spin_eV": 0.8, "hole_mass_mₑ": 4.4, "hole_masses_by_direction_mₑ": {"along [101]": 1.5, "at 3° from [10−1]": "over 50", "along b": "over 50"}, "hole_density_of_states_mass_mₑ": 6.6, "effective_density_of_valence_states_at_300_K_per_cm3": 4.2e+20, "valence_top_at": "Γ", "distance_to_the_next_valence_band_of_its_spin_eV": 0.05, "distance_to_the_valence_top_of_the_other_spin_eV": 2.19}, "ground_state": {"method": "r²SCAN+U+rVV10", "program": "dft", "energy_above_hull_meV_per_atom": 151, "magnetic_order": "ferrimagnetic", "kind_of_order_is_decided_in_this_method": false}, "notes_on_the_results": {"notes": ["Electrons, whose edge lies at the zone-boundary point k = (1, 0, 0): 35.7 mₑ at 3° from [101], 240 along b and 260 along [10−1], with a harmonic mean of 84. Their density-of-states mass, that of one band with both spins which would hold as many carriers as all their valleys do, is 18.9 mₑ. At the edge's own wavevector, the next band of its spin lies 0.07 eV higher. Among the states within 0.1 eV of the edge, that vertical distance falls to zero. The other spin's edge lies about 0.80 eV higher.", "The valence band comes within 0.02 eV of its top at the zone-boundary point k = (1, 0, 0) too.", "Holes, whose edge lies at Γ: 1.52 mₑ along [101], 55 at 3° from [10−1] and 800 along b, with a harmonic mean of 4.44. Their band comes within 0.02 eV of that edge at the zone-boundary point k = (1, 0, 0), where the gap counts as direct. Their density-of-states mass, that of one band with both spins which would hold as many carriers as all their valleys do, is 6.59 mₑ. At the edge's own wavevector, the next band of its spin lies 0.19 eV lower. Among the states within 0.1 eV of the edge, that vertical distance falls to about 0.05 eV. The other spin's edge lies about 2.19 eV lower.", "HSE06 puts the conduction bottom near k = (0.67, 0, −0.5), so the electrons' masses may differ from these.", "The gap of these bands, 1.78 eV, is well under HSE06's, 3.58, so their edges may be other states than the real ones, or have other shapes.", "The remaining notes are on the crystal's structure and ground state.", "The magnetic order is undecided, since the lowest states are too close to rank with confidence."], "on_the_method": {"known_error": "We have no test on magnets or on bands as narrow as its electrons' and holes', whose masses depend strongly on the functional and the U, and whose real carriers often hop as small polarons."}}, "run_times": {"this_property": ["r²SCAN+U+rVV10 single point with band energies, 6 runs (14 atoms, 96 k-points, spin-polarised): from 2.5 min (bands at 19 k-points) to 6.5 min (bands at 320 k-points) on 16 vCPUs (Intel Xeon), summing to 25 min.", "BoltzTraP2, band interpolation and Boltzmann transport (14 atoms, 14 bands, 245 irreducible k-points): 8 s on 4 vCPUs (AMD EPYC).", "Together these used 6.7 vCPU-hours."]}}